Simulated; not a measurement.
{"formula": "Ca3SbN", "space_group": "P6_3/mmc", "property": "electric field gradients and quadrupole couplings", "method": {"name": "r²SCAN", "program": "dft", "known_error": "In our tests on 74 crystals, 83 quadrupole couplings of various elements lay typically 10% from the measured ones, and within 25% four times in five, though small ones can be far off."}, "notes": ["The gradients are for atoms at rest. Vzz is the tensor's principal value of largest size. A coupling is the size of eQVzz/h, for the isotope's tabulated quadrupole moment Q (Stone, IAEA, INDC(NDS)-0833, 2021).", "Spin–orbit coupling is left out, which can move the gradients at and beside Sb. In our tests it moved some heavy elements' by next to nothing, and Bi's in Bi₂Se₃ by over half."], "caution": "The crystal's structure or ground state is in some doubt; see the notes after the results.", "structure": {"cell": {"a": 6.84, "c": 5.949}, "sites": [["Ca", "6h", 0.8477, 0.6954, 0.25], ["Sb", "2c", "1/3", "2/3", 0.25], ["N", "2a", 0, 0, 0]], "relaxed_in": "r²SCAN", "starting_structure": "a calculated one from the Alexandria database"}, "values": {"sites": {"Ca": {"Vzz_1e21_V_per_m2": 3.41, "asymmetry": 0.01, "isotope": "43Ca", "quadrupole_coupling_size_MHz": 3.36, "highest_NQR_line_MHz": 0.72}, "Sb": {"Vzz_1e21_V_per_m2": 9.28, "asymmetry": 0.0, "Vzz_axis": "along c", "isotope": "121Sb", "quadrupole_coupling_size_MHz": 122, "highest_NQR_line_MHz": 36.5}, "N": {"Vzz_1e21_V_per_m2": -2.35, "asymmetry": 0.0, "isotope": "14N", "quadrupole_coupling_size_MHz": 1.16, "highest_NQR_line_MHz": 0.869}}}, "ground_state": {"method": "r²SCAN", "program": "dft", "energy_above_hull_meV_per_atom": 70, "magnetic_order": "none"}, "notes_on_the_results": {"notes": ["By Löwdin's projections, Sb's p orbital along the axis of Vzz holds 1.41 electrons, and the two across it 1.43 each on average. These counts move charge from anions to cations, so they compare only between sites with like neighbours, and to about 0.03 electron. In our tests an imbalance of under 0.2 electron followed the gradient poorly.", "The remaining notes are on the crystal's structure and ground state.", "The crystal lies 70 meV per atom above another structure of this formula, one from the Materials Project in space group Pm-3m.", "Without spin–orbit coupling, a narrow gap in r²SCAN of a compound of Sb, Te, Hg or Tl can be too wide as well as too narrow."]}, "run_times": {"this_property": ["r²SCAN single point with electric field gradients (10 atoms, 252 k-points): 11 s on 4 vCPUs (AMD EPYC).", "r²SCAN single point (10 atoms, 252 k-points): 15 s on 4 vCPUs (AMD EPYC).", "Together these used 1.7 vCPU-minutes."]}}